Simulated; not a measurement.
{"formula": "Tb2Tl", "space_group": "Pmmn", "property": "magnetic ground state among collinear orders", "method": {"name": "r²SCAN", "program": "our DFT code", "known_error": "On metals with no moment on V to Ni or in an f shell in our tests, it told rightly whether a magnet has a net moment or is an antiferromagnet in 4 of 7, gave moments to 7 of 18 that have no magnetic order, and made weak magnets' moments several times too large. Its competing phases and elements may have used one too. Put on one zero, their energies agreed within 0.13 meV per atom in nine of ten, but about one magnetic run in fifty ended in another state."}, "notes": ["The moments are spins alone, and a site's is that within a sphere whose radius is about 0.4 of its atom's shortest bond.", "A label such as Tb3 counts that element's sites, in the structure's order.", "The values with spin–orbit coupling rest on a further run, with no atom moved and the spins started along c. All the others leave it out. That run, and the one without it on the same k-points, are VASP's in r²SCAN, since our DFT code can't add it with our PAW files that hold 4f electrons in the core. VASP's hold them there too.", "The polarisation is averaged over about 0.1 eV.", "Tb is calculated as trivalent, with its 4f electrons held in the core, so their moment and levels are left out. Its PAW file is pslibrary's, regenerated with an added f projector that was set by agreement with VASP.", "The ground state's values with spin–orbit coupling are our DFT code's without it, plus the changes that VASP finds in r²SCAN, since our DFT code can't add it with our PAW files that hold 4f electrons in the core."], "caution": "Some of these results are doubtful; see the notes after them.", "structure": {"origin_choice": 2, "cell": {"a": 5.42, "b": 6.728, "c": 9.284}, "sites": [["Tb", "2a", 0.25, 0.25, 0.0774], ["Tb", "2b", 0.25, 0.75, 0.4073], ["Tb", "4e", 0.25, 0.5132, 0.7415], ["Tl", "2a", 0.25, 0.25, 0.416], ["Tl", "2b", 0.25, 0.75, 0.078]], "relaxed_in": "r²SCAN", "starting_structure": "a measured one from the Crystallography Open Database"}, "values": {"magnetic_order_without_4f_moments": "ferromagnetic", "kind_of_order_is_decided_in_this_method": false, "net_moment_without_4f_moments_μB_per_formula_unit": 0.9, "magnetisation_without_4f_moments_T": 0.12, "site_moments_without_4f_moments_μB": {"Tb3": 0.31, "Tb1": 0.16, "Tb2": 0.17, "Tl1": -0.05}, "spin_polarisation_at_fermi_level_percent_without_4f_moments": 49, "with_spin_orbit": {"sizes_of_spin_moments_without_4f_moments_μB": {"Tb": {"from": 0.16, "to": 0.31}}, "net_spin_moment_without_4f_moments_μB_per_formula_unit": 0.91}, "without_it_on_the_same_k_points": {"sizes_of_spin_moments_without_4f_moments_μB": {"Tb": {"from": 0.16, "to": 0.31}}, "net_spin_moment_without_4f_moments_μB_per_formula_unit": 0.9}, "list_of_orders": [{"order": "parallel spins", "energy_meV_per_magnetic_atom": 0}, {"order": "spins opposed in 2/7 of the Tb–Tb pairs at 5.39 Å (0.3 μB on only 3/4 of the Tb)", "energy_meV_per_magnetic_atom": 4.8}, {"order": "spins opposed in 2/3 of the Tb–Tb pairs at 5.39 Å (0.3 μB on only half of the Tb)", "energy_meV_per_magnetic_atom": 10.5}, {"order": "no moments", "energy_meV_per_magnetic_atom": 25}]}, "ground_state": {"method": "r²SCAN", "program": "our DFT code", "energy_above_hull_meV_per_atom": 15}, "notes_on_the_results": {"notes": ["By their coarse meshes of k-points, the list's energies can be several meV off.", "Its only moments lie outside the 4f shells of Tb. The real crystal's order would be set by the 4f moments, which are left out.", "The crystal's relaxation began in space group P6_3/mmc with 6 atoms in the primitive cell, and didn't keep that symmetry.", "The magnetic order is undecided, since the lowest states are too close to rank with confidence. One of them has opposed spins and no net moment, and the values are for another. DFT often gives a metal weak moments, outside its 4f shells, that the real one lacks, so this one's may not be real.", "This is the lowest state found from ten collinear starts. The list's distances and energies, per Tb, are from rougher runs with fewer k-points, on the structure to which parallel spins first relaxed. With the two compared states relaxed and with the full k-points, the best other state lies 1.9 meV per Tb higher.", "Parallel spins gain 8.6 meV per Tb by a distortion that changes the crystal's symmetry, to which an opposed order led, and the comparison allows for that.", "Its lanthanide's own metal may have a lower magnetic order or stacking than we have counted, which could raise the energy above the hull slightly."]}}